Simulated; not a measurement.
{"formula": "Y3NiAl2", "space_group": "Pnma", "property": "magnetic ground state among collinear orders", "method": {"name": "r²SCAN", "program": "dft", "known_error": "On metals with no moment on V to Ni or in an f shell in our tests, it told rightly whether a magnet has a net moment or is an antiferromagnet in 4 of 7, gave moments to 7 of 18 that have no magnetic order, and made weak magnets' moments several times too large. Its competing phases and elements may have used any of our builds. Put on one zero, their energies agreed within 0.13 meV per atom in nine of ten, but about one magnetic run in fifty ended in another state."}, "notes": ["The moments are spins alone, and a site's is that within a sphere whose radius is about 0.4 of its atom's shortest bond.", "A label such as Y1 counts that element's sites, in the structure's order.", "The polarisation is averaged over about 0.1 eV."], "caution": "Some of these results are doubtful; see the notes after them.", "values": {"magnetic_order": "ferromagnetic", "kind_of_order_is_decided_in_this_method": true, "net_moment_μB_per_formula_unit": 0.62, "magnetisation_T": 0.051, "site_moments_μB": {"Y1": 0.06, "Y2": 0.07, "Y3": 0.06}, "spin_polarisation_at_fermi_level_percent": 7, "list_of_orders": [{"order": "parallel spins", "energy_meV_per_magnetic_atom": 0}, {"order": "no moments", "energy_meV_per_magnetic_atom": 12.5}]}, "structure": {"cell": {"a": 11.738, "b": 4.378, "c": 11.089}, "sites": [["Y", "4c", 0.0506, 0.25, 0.1277], ["Y", "4c", 0.2194, 0.25, 0.8113], ["Y", "4c", 0.3844, 0.25, 0.0673], ["Ni", "4c", 0.12, 0.25, 0.3798], ["Al", "4c", 0.2974, 0.25, 0.5112], ["Al", "4c", 0.4737, 0.25, 0.8114]], "relaxed_in": "r²SCAN", "starting_structure": "a calculated one from the Alexandria database"}, "ground_state": {"method": "r²SCAN", "program": "dft", "energy_above_hull_meV_per_atom": 55}, "notes_on_the_results": {"notes": ["By their coarse meshes of k-points, the list's energies can be several meV off.", "DFT often gives a metal weak moments that the real one lacks, so this one's may not be real.", "This is the lowest state found from ten collinear starts. The list's distances and energies, per Y, are from rougher runs with fewer k-points, on the structure relaxed from parallel spins. With the two compared states relaxed and with the full k-points, the best other state lies 10.3 meV per Y higher."]}}